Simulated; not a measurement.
{"property": "hyperfine couplings of a paramagnetic defect, as ESR and ENDOR would see them", "host": "wurtzite AlN", "formula": "AlN", "defect": "an interstitial N", "symbol": "N_i", "charge": 1, "spin_S": "1", "method": "Every coupling is calculated by DFT, and not measured, in the plane-wave PAW program VASP 6.6.1 (a patched build), with the tensors as in Szász, Hornos, Marsman and Gali (Phys. Rev. B 88, 075202). Each is under its method's name: the screened hybrid HSE06; DD-PBE0, an unscreened hybrid with a share of 1/ε∞ = 0.236 of exact exchange (with ε∞ from r²SCAN in our DFT code); the meta-GGA r²SCAN; or the GGA PBEsol. With less exact exchange a trapped carrier tends to spread further. The cell has 160 sites, on r²SCAN's lattice from our DFT code, with the Γ point alone, a cutoff of 400 eV and the PAW files Al_GW and N. The starting structure and the spin came from an earlier search over sites, shapes and spins, in r²SCAN and HSE06 in our DFT code. HSE06 relaxed it at that spin, aiming at forces under 0.05 eV/Å. Each method was then made self-consistent at that one structure and spin, from HSE06's orbitals. To show the one k-point's error, which is probably smaller in the hybrids, PBEsol was also run on a 2×2×2 Monkhorst–Pack mesh. The contact term includes VASP's perturbative term for the core's polarisation at N, which VASP finds with a GGA's potential in every method. It leaves out the frozen core's polarisation at Al. The calculation is scalar-relativistic, with no spin–orbit coupling, and so has no g shift and no orbital term. It has no vibrations either. Nuclear spins, moments and abundances are from EasySpin's table, after Stone (IAEA INDC(NDS)-0658 and 0650).", "lab_check": "For nuclei other than transition-metal guests' own, the method passed its check against 73 measured couplings of 45 centres: HSE06's median error in a coupling's size was 7%, with 65 within 30%. DD-PBE0's was 7%, r²SCAN's 10% and PBEsol's 19%. HSE06's median error in 16 measured quadrupole couplings' sizes was 8%, and 58 of 71 centres had the point group of their source's model. Signs weren't checked, and many of the measured values were read from abstracts or from others' tables. Another 8 measured centres have no finished calculation.", "known_error": "In tests in HSE06 on a few centres, the largest coupling of the atom with the most spin changed by up to 7% in a cell twice as large (5 centres, in SiC, AlN, Si₃N₄ and HfO₂), by up to 3% with a higher cutoff and finer grids (9 centres), and by under 1% when relaxed further (10). In the first two of those tests, weaker couplings changed by up to 11% and 6%. All of those were at the Γ point. For five more centres in smaller cells of InGaZnO₄, In₂O₃ and ZnO, three of them at a mean-value point, the higher cutoff and finer grids changed none by over 4%. In narrower gaps the spin reaches further, and the errors are larger: for Se⁺ in Si, in PBEsol, 512 sites on a mesh changed the nearest Si's coupling by about 20%, and a weaker one by over a factor of two. Each PAW file was tested on a few small radicals or free ions, against all-electron X2C in PySCF in the same functional, with the coupling's operator by our own code. Each isotope below has VASP's error in a for the worst test with s-like spin, and for the worst with pure p or d spin, whose a comes from polarisation alone, where there was such a test. Those errors are percentages of the all-electron HSE06 value, and a positive one lies on the side away from zero. With p or d spin, much of r²SCAN's and PBEsol's difference from HSE06 in a is this error in the core's treatment, so b and the atoms' spins compare the functionals more fairly. The field gradients weren't tested in that way. Quadrupole couplings of B, Zn, Ga, Ge and In may be somewhat off. Searching 61 defects again, with three times the random moves, found a lower state at 7 of their 183 stable charges (4%).", "definitions": "Couplings are for H = S·A·I, with the state's whole spin S, and include the sign of the isotope's magnetic moment. The isotropic part a is the contact term. The axial part b is half of the dipolar principal value of largest size, so an axial tensor has a + 2b along its axis and a − b across it. At g = 2, 28.0 MHz splits a line by 1 mT. Vzz is the electric field gradient's principal value of largest size, and η is |Vxx − Vyy|/|Vzz|. In the methods other than HSE06, b and Vzz are from the principal values whose axes lie nearest to HSE06's. An atom's spin is the net spin, in electrons, of all the space that is nearer to it than to any other atom, so a vacancy's is shared among its neighbours. The parts by angular momentum are those within its PAW sphere, which misses much of a diffuse orbital and can take in some of a neighbour's. Places are in Å from the defect's middle. They and the axes are in the Cartesian frame of the primitive cell below. A small v is a vacancy.", "notes": ["The quadrupole coupling of Al may be somewhat too small, through its PAW file."], "structure_in_HSE06": {"in_words": "One N lies 0.64 Å from a 4-fold site of N, with 1 N at 1.27 Å and 2 Al at 1.90 to 1.92 Å. Of the host's other atoms, these have drawn apart: Al–N from 1.90 to 2.69 Å and N–Al from 1.89 to 2.63 Å.", "atoms_as_element_x_y_z_spin": ["N 0.00 0.51 -0.38 0.84", "N 0.00 -0.51 0.38 0.80", "Al 0.00 2.10 0.65 0.03", "Al 0.00 0.10 -2.25 0.03", "N 0.00 1.92 -2.58 0.02", "Al 1.76 -1.07 0.75 0.03", "Al -1.76 -1.07 0.75 0.03"]}, "spin_on_all_atoms_by_element": {"HSE06": {"Al": 0.14, "N": 1.86}, "DD-PBE0": {"Al": 0.14, "N": 1.86}, "r²SCAN": {"Al": 0.14, "N": 1.86}, "PBEsol": {"Al": 0.18, "N": 1.82}, "PBEsol on the mesh": {"Al": 0.18, "N": 1.82}}, "isotopes": {"¹⁴N": {"I": "1", "γ/2π_MHz/T": 3.078, "Q_barn": 0.02044, "natural_abundance_percent": 99.632, "tests_on_radicals": {"with s-like spin": {"all_electron_a_in_HSE06_MHz": 127, "VASP's_error_percent": {"HSE06": 2, "r²SCAN": 13, "PBEsol": 5}}, "with pure p spin": {"all_electron_a_in_HSE06_MHz": 26.2, "VASP's_error_percent": {"HSE06": 6, "r²SCAN": 67, "PBEsol": 22}}, "VASP's_error_in_b_in_HSE06_percent": 3}}, "²⁷Al": {"I": "5/2", "γ/2π_MHz/T": 11.103, "Q_barn": 0.1466, "natural_abundance_percent": 100.0, "tests_on_radicals": {"with s-like spin": {"all_electron_a_in_HSE06_MHz": 640, "VASP's_error_percent": {"HSE06": -1, "r²SCAN": -5, "PBEsol": 0}}, "with pure p spin": {"all_electron_a_in_HSE06_MHz": -118, "VASP's_error_percent": {"HSE06": 4, "r²SCAN": 11, "PBEsol": -4}}, "VASP's_error_in_b_in_HSE06_percent": 0}}}, "about_the_shells": "No symmetry was imposed on the runs. The approximate point group has those of the crystal's operations that keep the nearby atoms within 0.07 Å (0.2 Å in a flexible network, if its bonds match), and the main spins and their couplings within 15%, in HSE06 or on a mesh if one was run. Spins and tensors are averaged over it, since the supercell and its k-point often have less symmetry than the defect. Where they split like nuclei by more than that, the group found is too low. A shell is the nuclei of one element that lie about as far from the defect's middle and whose principal values match within about 5% of the largest, by symmetry or by chance. Its values are their mean, and its place, neighbours and axis are those of one of them. Only the defect's own atoms, those with the most spin and the most strongly coupled are given, and none that lies nearly as close to the defect's image in the next cell. The values are for one frozen structure, whose spin can be gathered on fewer atoms than ESR finds. A real centre that hops or tunnels between like distortions shows their average, and one on another of the host's sites may differ.", "approximate_point_group": "Cs", "shells": [{"nucleus": "¹⁴N", "count": 2, "role": "the defect's own and the one with the most spin in HSE06", "place_Å": "0.00 0.51 -0.38", "neighbours": "1 N at 1.27 Å and 2 Al at 1.90 to 1.92 Å", "spin_on_each_atom": {"HSE06": 0.821, "DD-PBE0": 0.819, "r²SCAN": 0.807, "PBEsol": 0.763, "PBEsol on the mesh": 0.763}, "spin_in_its_sphere_in_HSE06": {"s": 0.017, "p": 0.557}, "isotropic_a_MHz": {"HSE06": 10.2, "DD-PBE0": 9.6, "r²SCAN": 21.0, "PBEsol": 4.74, "PBEsol on the mesh": 4.76}, "core's_part_of_a_in_HSE06_MHz": -22.7, "axial_b_MHz": {"HSE06": 12.7, "DD-PBE0": 12.6, "r²SCAN": 12.7, "PBEsol": 10.6, "PBEsol on the mesh": 10.6}, "principal_values_in_HSE06_MHz": [35.6, -13.3, 8.31], "quadrupole_coupling_eQVzz/h_MHz": {"HSE06": -1.6, "DD-PBE0": -1.59, "r²SCAN": -1.66, "PBEsol": -1.21, "PBEsol on the mesh": -1.2}, "η_in_HSE06": 0.14}, {"nucleus": "²⁷Al", "count": 1, "place_Å": "0.00 2.10 0.65", "from_the_nearest_atom_with_the_most_spin_Å": 1.9, "neighbours": "4 N at 1.84 to 1.90 Å", "spin_on_each_atom": {"HSE06": 0.028, "DD-PBE0": 0.028, "r²SCAN": 0.027, "PBEsol": 0.033, "PBEsol on the mesh": 0.032}, "spin_in_its_sphere_in_HSE06": {"s": 0.005, "p": 0.013, "d": 0.01}, "isotropic_a_MHz": {"HSE06": 23.4, "DD-PBE0": 23.8, "r²SCAN": 24.5, "PBEsol": 26.8, "PBEsol on the mesh": 26.5}, "axial_b_MHz": {"HSE06": 4.56, "DD-PBE0": 4.59, "r²SCAN": 4.4, "PBEsol": 4.7, "PBEsol on the mesh": 4.69}, "principal_values_in_HSE06_MHz": [32.5, 19.0, 18.6], "axis_of_b_in_HSE06": "0.00 0.90 0.43", "quadrupole_coupling_eQVzz/h_MHz": {"HSE06": 13.0, "DD-PBE0": 13.0, "r²SCAN": 12.3, "PBEsol": 12.3, "PBEsol on the mesh": 12.2}, "η_in_HSE06": 0.4}, {"nucleus": "²⁷Al", "count": 2, "place_Å": "1.76 -1.07 0.75", "from_the_nearest_atom_with_the_most_spin_Å": 1.89, "neighbours": "4 N at 1.84 to 1.89 Å", "spin_on_each_atom": {"HSE06": 0.026, "DD-PBE0": 0.027, "r²SCAN": 0.026, "PBEsol": 0.031, "PBEsol on the mesh": 0.031}, "spin_in_its_sphere_in_HSE06": {"s": 0.005, "p": 0.013, "d": 0.01}, "isotropic_a_MHz": {"HSE06": 21.4, "DD-PBE0": 21.8, "r²SCAN": 22.6, "PBEsol": 24.5, "PBEsol on the mesh": 24.2}, "axial_b_MHz": {"HSE06": 4.43, "DD-PBE0": 4.45, "r²SCAN": 4.28, "PBEsol": 4.55, "PBEsol on the mesh": 4.57}, "principal_values_in_HSE06_MHz": [30.2, 17.2, 16.7], "axis_of_b_in_HSE06": "0.87 -0.40 0.28", "quadrupole_coupling_eQVzz/h_MHz": {"HSE06": 13.2, "DD-PBE0": 13.2, "r²SCAN": 12.5, "PBEsol": 12.5, "PBEsol on the mesh": 12.4}, "η_in_HSE06": 0.18}, {"nucleus": "²⁷Al", "count": 1, "place_Å": "0.00 0.10 -2.25", "from_the_nearest_atom_with_the_most_spin_Å": 1.92, "neighbours": "4 N at 1.85 to 1.92 Å", "spin_on_each_atom": {"HSE06": 0.035, "DD-PBE0": 0.035, "r²SCAN": 0.034, "PBEsol": 0.039, "PBEsol on the mesh": 0.039}, "spin_in_its_sphere_in_HSE06": {"s": 0.005, "p": 0.013, "d": 0.011}, "isotropic_a_MHz": {"HSE06": 19.6, "DD-PBE0": 20.0, "r²SCAN": 20.8, "PBEsol": 22.2, "PBEsol on the mesh": 22.5}, "axial_b_MHz": {"HSE06": 4.3, "DD-PBE0": 4.32, "r²SCAN": 4.15, "PBEsol": 4.38, "PBEsol on the mesh": 4.38}, "principal_values_in_HSE06_MHz": [28.2, 15.4, 15.1], "axis_of_b_in_HSE06": "0.00 0.13 0.99", "quadrupole_coupling_eQVzz/h_MHz": {"HSE06": 15.0, "DD-PBE0": 15.0, "r²SCAN": 14.2, "PBEsol": 14.0, "PBEsol on the mesh": 14.0}, "η_in_HSE06": 0.2}, {"nucleus": "¹⁴N", "count": 6, "place_Å": "-1.59 -2.76 0.03", "from_the_nearest_atom_with_the_most_spin_Å": 2.78, "neighbours": "4 Al at 1.84 to 1.91 Å", "spin_on_each_atom": {"HSE06": 0.028, "DD-PBE0": 0.029, "r²SCAN": 0.032, "PBEsol": 0.036, "PBEsol on the mesh": 0.036}, "spin_in_its_sphere_in_HSE06": {"s": 0.002, "p": 0.02}, "isotropic_a_MHz": {"HSE06": 2.71, "DD-PBE0": 2.71, "r²SCAN": 3.14, "PBEsol": 2.72, "PBEsol on the mesh": 2.65}, "core's_part_of_a_in_HSE06_MHz": -0.71, "axial_b_MHz": {"HSE06": 0.88, "DD-PBE0": 0.88, "r²SCAN": 0.97, "PBEsol": 1.02, "PBEsol on the mesh": 1.03}, "principal_values_in_HSE06_MHz": [4.46, 1.85, 1.81], "axis_of_b_in_HSE06": "0.53 0.84 0.00", "quadrupole_coupling_eQVzz/h_MHz": {"HSE06": -0.41, "DD-PBE0": -0.41, "r²SCAN": -0.39, "PBEsol": -0.34, "PBEsol on the mesh": -0.34}, "η_in_HSE06": 0.57}, {"nucleus": "²⁷Al", "count": 2, "place_Å": "1.58 4.56 0.62", "from_the_nearest_atom_with_the_most_spin_Å": 4.46, "neighbours": "4 N at 1.87 to 1.90 Å", "spin_on_each_atom": {"HSE06": 0.003, "DD-PBE0": 0.003, "r²SCAN": 0.004, "PBEsol": 0.005, "PBEsol on the mesh": 0.005}, "spin_in_its_sphere_in_HSE06": {"s": 0.001, "p": 0.002, "d": 0.001}, "isotropic_a_MHz": {"HSE06": 2.93, "DD-PBE0": 3.01, "r²SCAN": 3.54, "PBEsol": 4.06, "PBEsol on the mesh": 3.92}, "axial_b_MHz": {"HSE06": 0.51, "DD-PBE0": 0.51, "r²SCAN": 0.56, "PBEsol": 0.62, "PBEsol on the mesh": 0.62}, "principal_values_in_HSE06_MHz": [3.94, 2.46, 2.39], "axis_of_b_in_HSE06": "0.00 0.94 0.33", "quadrupole_coupling_eQVzz/h_MHz": {"HSE06": -2.79, "DD-PBE0": -2.79, "r²SCAN": -2.72, "PBEsol": -2.73, "PBEsol on the mesh": -2.62}, "η_in_HSE06": 0.65}, {"nucleus": "²⁷Al", "count": 2, "place_Å": "3.14 -3.63 0.62", "from_the_nearest_atom_with_the_most_spin_Å": 4.43, "neighbours": "4 N at 1.86 to 1.90 Å", "spin_on_each_atom": {"HSE06": 0.003, "DD-PBE0": 0.003, "r²SCAN": 0.004, "PBEsol": 0.004, "PBEsol on the mesh": 0.004}, "spin_in_its_sphere_in_HSE06": {"s": 0.001, "p": 0.002, "d": 0.001}, "isotropic_a_MHz": {"HSE06": 2.72, "DD-PBE0": 2.79, "r²SCAN": 3.28, "PBEsol": 3.7, "PBEsol on the mesh": 3.96}, "axial_b_MHz": {"HSE06": 0.49, "DD-PBE0": 0.49, "r²SCAN": 0.54, "PBEsol": 0.61, "PBEsol on the mesh": 0.6}, "principal_values_in_HSE06_MHz": [3.7, 2.27, 2.19], "axis_of_b_in_HSE06": "0.81 -0.46 0.36", "quadrupole_coupling_eQVzz/h_MHz": {"HSE06": -2.63, "DD-PBE0": -2.63, "r²SCAN": -2.57, "PBEsol": -2.55, "PBEsol on the mesh": -2.6}, "η_in_HSE06": 0.88}, {"nucleus": "²⁷Al", "count": 1, "place_Å": "0.00 -0.01 3.10", "from_the_nearest_atom_with_the_most_spin_Å": 2.77, "neighbours": "4 N at 1.90 to 1.91 Å", "spin_on_each_atom": {"HSE06": 0.003, "DD-PBE0": 0.003, "r²SCAN": 0.002, "PBEsol": 0.005, "PBEsol on the mesh": 0.005}, "spin_in_its_sphere_in_HSE06": {"s": -0.001, "p": -0.001, "d": 0.001}, "isotropic_a_MHz": {"HSE06": -2.29, "DD-PBE0": -2.27, "r²SCAN": -1.99, "PBEsol": -1.31, "PBEsol on the mesh": -1.25}, "axial_b_MHz": {"HSE06": 0.55, "DD-PBE0": 0.55, "r²SCAN": 0.52, "PBEsol": 0.57, "PBEsol on the mesh": 0.57}, "principal_values_in_HSE06_MHz": [-2.86, -2.81, -1.2], "axis_of_b_in_HSE06": "0.00 -0.01 1.00", "quadrupole_coupling_eQVzz/h_MHz": {"HSE06": 1.1, "DD-PBE0": 1.1, "r²SCAN": 1.1, "PBEsol": 1.1, "PBEsol on the mesh": 0.96}, "η_in_HSE06": 0.83}], "zero_field_splitting": {"about": "It's for H = D(Sz² − S(S+1)/3) + E(Sx² − Sy²), and has only the electrons' magnetic dipole interaction, in one spin-polarised determinant. That leaves out spin–orbit coupling, which matters beside heavier atoms, or where two spins share one atom or a diatomic. It isn't corrected for spin contamination, which can change it by tens of per cent. A D or an E under about 150 MHz can be wholly the supercell's, and where E is near D/3, D's sign means little. Unless symmetry makes it zero, a small E beside a large D is rough, and is given only as a bound. It missed its check against 8 measured centres in diamond, SiC and h-BN: HSE06's median error in D's size was 42%, with 6 too large, and PBEsol's was 23%.", "D_MHz": {"HSE06": 19031, "DD-PBE0": 18957, "r²SCAN": 19430, "PBEsol": 16235}, "size_of_E_MHz": {"HSE06": "under 150", "DD-PBE0": "under 140", "r²SCAN": "under 140", "PBEsol": "under 130"}, "axis_in_HSE06": "0.00 0.81 -0.59"}, "agreement_between_methods": {"about": "Each is against HSE06. The overlap is 1 − Σ|s − s′|/Σ(|s| + |s′|) over all atoms, and is 1 where their spins are the same. The counts and the mean are over the shells above that have a principal value of 5 MHz or more in HSE06, and the mean is of the changes' sizes, in the principal value whose axis lies nearest to that of HSE06's largest. DD-PBE0 has nearly HSE06's share of exact exchange in this host, so their agreement is little test.", "DD-PBE0": {"overlap_of_the_atoms'_spins": 1.0, "shells_with_the_same_sign_of_a": "4 of 4", "same_strongest_shell": true, "mean_change_in_the_largest_principal_value_percent": 2}, "r²SCAN": {"overlap_of_the_atoms'_spins": 0.98, "shells_with_the_same_sign_of_a": "4 of 4", "same_strongest_shell": true, "mean_change_in_the_largest_principal_value_percent": 10}, "PBEsol": {"overlap_of_the_atoms'_spins": 0.94, "shells_with_the_same_sign_of_a": "4 of 4", "same_strongest_shell": false, "mean_change_in_the_largest_principal_value_percent": 15}}, "host_crystal": {"space_group": "P6_3mc", "primitive_cell_Å": ["3.1071 0.0000 0.0000", "-1.5536 2.6908 0.0000", "0.0000 0.0000 4.9789"], "supercell_matrix": [[-4, 0, 0], [1, -2, 2], [2, 5, 0]], "nearest_image_Å": 12.4}, "run_times": ["a rough start in PBEsol or PBEsol+U, an HSE06 relaxation, and the couplings in HSE06 and then in the three other methods, and in PBEsol on a mesh, in VASP (161 atoms): 6,571 s on 16 vCPUs (AMD EPYC)."]}